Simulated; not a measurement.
{"formula": "Sm3MnGaS7", "space_group": "P6_3", "property": "magnetic ordering temperature, exchange couplings and magnons", "method": {"name": "r²SCAN linear response, with a classical Monte Carlo", "program": "Our DFT code and UppASD 6.0.2"}, "notes": ["These values belong to the calculated collinear order, which may well not be the real one, and another order would have others.", "The spins are turned slightly, with all the electrons free to relax, and the energy is mapped on E = −Σ J e·e over pairs of unit vectors, so a positive J favours parallel spins.", "The magnons are from linear spin-wave theory without anisotropy.", "The Curie–Weiss temperature is much rougher than an ordering temperature, and can have the wrong sign where couplings compete.", "A coupling's neighbours are the number of such pairs that an atom of its first site has, on average.", "With the same couplings, quantum spins S would have mean-field and Curie–Weiss temperatures (S + 1)/S times as large as these classical ones.", "The remaining notes are on the crystal's structure and ground state.", "Sm is calculated as trivalent, with its 4f electrons held in the core, so their moment and levels are left out. Its PAW file is pslibrary's, regenerated with an added f projector that was set by agreement with VASP.", "Sm's empty 4f level may really lie below the conduction band, and narrow the gap.", "r²SCAN can choose the wrong magnetic order, or give one to a crystal that really has none."], "caution": "Some of these results are doubtful; see the notes after them.", "values": {"neel_temperature_without_4f_moments_K": null, "mean_field_temperature_without_4f_moments_K": 342, "curie_weiss_temperature_without_4f_moments_K": -354, "model_keeps_the_order": true, "magnon_bandwidth_meV": 35, "fastest_magnon_speed_km_per_s": 17, "slowest_magnon_speed_km_per_s": 1.3, "mean_spins_with_what_they_induce_μB": {"Mn": 4.93}, "chief_couplings": [{"pair": "Mn–Mn", "distance_Å": 3.08, "neighbours": 2, "spins": "opposed", "J_meV": -44.8}, {"pair": "Mn–Mn", "distance_Å": 6.16, "neighbours": 2, "spins": "parallel", "J_meV": -0.7}, {"pair": "Mn–Mn", "distance_Å": 9.24, "neighbours": 2, "spins": "opposed", "J_meV": -0.15}, {"pair": "Mn–Mn", "distance_Å": 10.33, "neighbours": 12, "spins": "opposed", "J_meV": -0.03}]}, "structure": {"cell": {"a": 9.863, "c": 6.159}, "sites": [["Sm", "6c", 0.1511, 0.3781, 0], ["Mn", "2a", 0, 0, 0.31], ["Ga", "2b", "1/3", "2/3", 0.4223], ["S", "2b", "1/3", "2/3", 0.7868], ["S", "6c", 0.1, 0.2398, 0.5751], ["S", "6c", 0.0928, 0.5728, 0.2692]], "relaxed_in": "r²SCAN", "starting_structure": "a calculated one from the Materials Project"}, "ground_state": {"method": "r²SCAN", "program": "our DFT code", "energy_above_hull_meV_per_atom": 0, "magnetic_order_without_4f_moments": "antiferromagnetic"}, "notes_on_the_results": {"notes": ["In this calculation it is an insulator. The 4f spins of Sm are left out, since those electrons are held in the core. So these results are for the other spins alone. In the real crystal the 4f spins couple to those, which can change the order, its temperature and its magnons, most where the other spins' own couplings are weak.", "All of one atom's couplings add up to: Mn +88.5 meV. In such a sum each counts as positive where it favours this order. The model fades them out between 7 and 14 Å, and each sum is of the faded ones, though the chief couplings are given whole. In the model, parallel spins lie 90 meV per spin above this order, with the structure held.", "In the model this order is stable against every small turn, so no spiral, canting or other order lies lower.", "In a classical Monte Carlo (UppASD) it orders at 20 K, against 342 K in mean field. Its couplings of over a twentieth of the strongest join the spins only into chains. The Monte Carlo's figure then rests on what little holds the order together, and on the shape of the sample that was simulated, so it isn't given as a value. Whether and where the real crystal orders would also depend on quantum fluctuations and on the anisotropy, which is left out.", "The response is on a k-mesh of 45 points, with a smearing of 0.05 eV.", "For Cr, Mn, Fe and Ni, r²SCAN's couplings are usually too strong (judging by Alaei et al., arXiv:2504.15764). Classical spins order too low, which partly hides that in the temperature.", "The remaining notes are on the crystal's structure and ground state.", "Without a U, the gap in r²SCAN of a compound with moments on an open d shell can be several times too narrow."]}, "run_times": {"this_property": ["Our DFT code, r²SCAN single point (24 atoms, 45 k-points, spin-polarised, light settings): 18 s on 16 vCPUs (AMD EPYC).", "Our DFT code, r²SCAN single point with exchange couplings (24 atoms, 45 k-points, spin-polarised): 2.2 min on 16 vCPUs (Intel Xeon).", "UppASD, classical Heisenberg Monte Carlo temperature scan with the model's ground state and spin waves (2 spins and 50 couplings per cell, supercells of some thousands of spins): 2.5 min on 2 vCPUs (AMD EPYC).", "Together these used 45 vCPU-minutes."]}}